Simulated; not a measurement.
{"formula": "YCuMgSe3", "space_group": "P2_1/m", "property": "band gap", "method": {"name": "HSE06, without phonons or spin–orbit coupling, but for the values that name the coupling", "program": "dft", "known_error": "In our tests on 80 compounds of Cu or Ag, HSE06 missed the measured gap by 0.35 eV on average, and was usually too narrow."}, "notes": ["Coordinates of k are in the reciprocal axes of the conventional cell."], "values": {"band_gap_eV": 1.57, "gap_type": "indirect", "valence_top_at": "Γ", "conduction_bottom_at": "zone-boundary point k = (0, 0, 0.5)", "least_direct_gap_eV": 1.62, "least_direct_gap_at": "zone-boundary point k = (0, 0, 0.5)", "band_gap_with_spin_orbit_eV": 1.56}, "structure": {"cell": {"a": 7.86, "b": 3.864, "c": 8.672, "beta": 102.26}, "sites": [["Y", "2e", 0.185, 0.25, 0.2451], ["Cu", "2e", 0.0768, 0.25, 0.5764], ["Mg", "2e", 0.6618, 0.25, 0.1612], ["Se", "2e", 0.0919, 0.25, 0.8615], ["Se", "2e", 0.5824, 0.25, 0.8463], ["Se", "2e", 0.7506, 0.25, 0.4873]], "relaxed_in": "r²SCAN", "starting_structure": "a calculated one from the Alexandria database"}, "ground_state": {"method": "r²SCAN", "program": "dft", "energy_above_hull_meV_per_atom": 24, "band_gap_eV": 0.98, "magnetic_order": "none"}, "notes_on_the_results": {"notes": ["The gap with spin–orbit coupling is HSE06's, less the 0.01 eV that the coupling takes from the gap in r²SCAN on this structure."]}, "run_times": {"this_property": ["HSE06 single point with band energies (12 atoms, 72 k-points, bands at 3 k-points): 48 s on 16 vCPUs (AMD EPYC).", "r²SCAN+SOC single point with band energies (12 atoms, 36 k-points, with a search for the band edges over many further k-points): 16 s on 16 vCPUs (AMD EPYC).", "Together these used 17 vCPU-minutes.", "Of these, the runs added for a study of the band edges with spin–orbit coupling (methods run: r²SCAN+SOC) used 4.3 vCPU-minutes.", "A calculation may also rest on runs that weren't added for it."]}}